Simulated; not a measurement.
{"subject": "Diffusion of one Sb adatom on Ta(100)", "series": ["Adatoms on Ta(100), in which the adatom changes", "Sb adatoms on metals' bcc (100) faces, in which the substrate's metal changes"], "substrate": "The cell has Ta₉₆ and one adatom, in 13.18 × 13.18 Å at 90°, and is 23.7 Å high. It was cut from the bcc crystal (a = 3.294 Å in r²SCAN+rVV10), and its lowest 32 atoms are held. The clean slab was relaxed in each semilocal method, also from one random shake, which found nothing lower by over 0.02 eV. No other reconstruction was tried, whatever the real face does.", "method": {"r²SCAN+rVV10": "Plane-wave PAW in the DFT code, with a cutoff of 450 eV (the middle of a smooth one), 3 × 3 k-points centred on Γ, Gaussian smearing of 0.15 eV extrapolated to zero, and a dipole correction. Sites and saddles were run without spin, unless a test of each found a lower magnetic state. Each site and saddle is converged to 0.03 eV/Å on DFT's own forces, and each saddle's DFT curvature along its path is negative or nearly zero, unless a doubt says otherwise. Forces had an SCF tolerance of 1e-6 eV an atom, which is looser than the default. Each energy had the default, and the program's search for lower electronic states.", "PBEsol": "Converged in the same way at its own lattice constant (-0.4%), with a cutoff of 420 eV. Its points began at r²SCAN+rVV10's, and it had no search of its own for other sites or paths.", "RPBE": "Converged in the same way at its own lattice constant (+1.4%), with a cutoff of 420 eV. Its points began at r²SCAN+rVV10's, and it had no search of its own for other sites or paths.", "search": "The learned potential PET-MAD-S v1.6.0, corrected to this case's 12 r²SCAN+rVV10 points, proposed the structures. From 5 unlike places it found 1 site and traced 1 path between sites, and 2 exchanges with one surface atom, of which DFT followed the lowest if it came within about 0.6 eV of the hops. Every energy here is DFT's, but which sites a saddle joins, and the stability of each point in other directions, rest on that corrected potential. An exchange that DFT didn't follow can still end far below the adatom's lowest site.", "left_out": "The energies have no zero-point or thermal part, and no spin–orbit coupling. The cell is neutral, and the surface has no defects but those named."}, "known_errors": ["Against 87 measured barriers on flat faces, mostly of metals, r²SCAN+rVV10's median error is 26% (0.08 eV), more often too high than too low, which misses our mark of 20%. Between cases that share an adatom or a substrate and differ by over 0.1 eV, it has the right order in 169 of 186 pairs, with a mean error of 47% of the mean difference. The measurements have errors too, and those of different laboratories sometimes differ severalfold. On the 67 that all three have, the median errors are 25% in r²SCAN+rVV10, 26% in PBEsol and 19% in RPBE.", "Against 26 measured adsorption energies of metal atoms, nearly all on metals, r²SCAN+rVV10's median error is 26% (0.53 eV; always guessing the measured median gives 15%), and it binds too strongly in 21. That misses our mark of 10%.", "A harder search from other starts, begun on another potential, was made for 24 random cases of this sort. It changed none of 31 barriers by over 0.03 eV, and 2 more had a value in only one of the searches. Rearranged structures are only met by chance, and it met one over 0.1 eV below the usual search's lowest in 1 of those cases. In one its lowest site was 1.6 eV (20%) higher.", "In 15 random cases on flat metals, two more layers with a finer k-mesh and more vacuum changed barriers by a mean of 0.01 eV (2% of their mean size) and at most 0.03 eV, and adsorption energies by a mean of 0.04 eV (1% or less of their mean size) and at most 0.14 eV. In 1 case the larger cell gave no barrier. In one more the two cells' lowest sites were unlike structures, 2.8 eV apart.", "In 11 random cases on flat metals, a wider cell changed barriers by a mean of 0.01 eV (3% of their mean size) and at most 0.07 eV, and adsorption energies by a mean of 0.04 eV (1% of their mean size) and at most 0.11 eV. In one more the two cells' lowest sites were unlike structures, 1.1 eV apart."], "meanings": "An adsorption energy is from the clean slab and the free atom, and is negative where the atom binds. A barrier for hopping is the highest saddle on the lowest route that was found from the adatom's lowest site to a copy of it, less that site's energy. A structure counts as rearranged, and not as a site, if an atom of the slab has left its place, or if the adatom lies over 2 Å below where it would touch the slab from above (by covalent radii).", "energies_eV": {"barrier for hopping, in the easiest direction": {"r²SCAN+rVV10": 2.051, "PBEsol": 2.005, "RPBE": 1.756}, "adsorption energy": {"r²SCAN+rVV10": -5.792, "PBEsol": -5.832, "RPBE": -4.885}}, "agreement_between_methods": ["The barrier for hopping spans 0.295 eV among these 3 methods, or 15% of their mean size.", "The adsorption energy spans 0.947 eV among these 3 methods, or 17% of their mean size.", "They agree on the sign of each energy that more than one of them gives."], "rates_per_second": {"about": "At 25, 100, 250 and 400 °C, for crossing one copy of that saddle from the site that its barrier counts from, by transition-state theory with no tunnelling or recrossing. Every method takes r²SCAN+rVV10's prefactors, which treat the adatom alone, on a held slab, as a quantum harmonic oscillator. The prefactors haven't been checked against measurements, and an error of 0.1 eV in a barrier changes a rate 49-fold at 25 °C and 5.6-fold at 400 °C.", "hopping, in the easiest direction": {"prefactor": "4.5e12, 4.5e12, 4.5e12, 4.4e12 (from vibrations of 3.7, 3.7 and 4.1 THz at the site, and 2.9 and 4.4 THz across the saddle)", "r²SCAN+rVV10": "9.7e-23, 8.9e-16, 7.8e-8, 2.0e-3", "PBEsol": "5.8e-22, 3.7e-15, 2.2e-7, 4.3e-3", "RPBE": "9.4e-18, 8.6e-12, 5.4e-5, 3.2e-1", "fastest_over_slowest": "9.7e4, 9.6e3, 6.9e2, 1.6e2"}}, "routes_in_r²SCAN+rVV10": {"barrier for hopping, in the easiest direction": "Routes of this height span the whole plane. On the corrected potential one of them has 1 move, of 3.3 Å, and advances by (3.3, 0.0) Å."}, "sites_and_saddles_in_r²SCAN+rVV10": {"lowest site": {"place": "a fourfold hollow", "nearest_neighbours_A": "4 Ta at 2.86, 1 Ta at 3.06", "height_over_the_clean_slab's_outermost_atom_A": 1.63, "most_displaced_atom_of_the_slab": "Ta, by 0.10 Å", "adatom's_Bader_charge_e": -1.01, "adatom's_Hirshfeld_moment_muB": 0.0, "change_in_the_work_function_eV": 0.04, "atoms_around_the_adatom_A": "Sb 0.00 0.00 0.00; Ta -1.70 1.70 -1.55; Ta -1.70 -1.70 -1.55; Ta 1.70 1.70 -1.55; Ta 1.70 -1.70 -1.55; Ta 0.00 0.00 -3.06"}, "saddle of the hop": {"energy_over_the_lowest_site_eV": 2.051, "place": "a bridge", "nearest_neighbours_A": "1 Ta at 2.75, 1 Ta at 2.76", "height_over_the_clean_slab's_outermost_atom_A": 2.35, "most_displaced_atom_of_the_slab": "Ta, by 0.13 Å", "adatom's_Bader_charge_e": -0.81, "adatom's_Hirshfeld_moment_muB": 0.0, "change_in_the_work_function_eV": 0.23, "adatom's_rough_share_of_the_motion_along_the_path": 0.92, "atoms_around_the_adatom_A": "Sb 0.00 0.00 0.00; Ta 1.62 0.00 -2.23; Ta -1.62 0.00 -2.23; Ta 0.00 -1.61 -3.84; Ta 0.00 1.61 -3.84; Ta 1.63 3.21 -2.35; Ta 1.63 -3.22 -2.35; Ta -1.64 3.22 -2.35; Ta -1.64 -3.22 -2.35"}}, "clean_surface": {"work_function_eV": {"r²SCAN+rVV10": 3.9, "PBEsol": 3.87, "RPBE": 3.62}, "top_layer's_d_band_centre_from_the_Fermi_level_eV": {"r²SCAN+rVV10": {"Ta": 0.92}}}, "free_atom": {"moment_muB": {"r²SCAN+rVV10": 3.0, "PBEsol": 3.0, "RPBE": 3.0}}, "run_times": ["r²SCAN+rVV10 relaxation of a bulk metal in the DFT code (1 atoms): 12 s on 8 vCPUs (AMD EPYC).", "r²SCAN+rVV10 relaxation of a clean slab (96 atoms): 1,426 s on 16 vCPUs (AMD EPYC).", "search for sites and paths on the learned potential PET-MAD-S v1.6.0 (97 atoms): 198 s on 8 vCPUs (AMD EPYC).", "r²SCAN+rVV10 single points that steer the search in the DFT code, 2 runs (97 atoms): 21 to 29 s each on one H100.", "search for sites and paths on the learned potential PET-MAD-S v1.6.0, corrected to the DFT points so far, 2 runs (97 atoms): 193 to 251 s each on 8 vCPUs (AMD EPYC).", "r²SCAN+rVV10 points that settle a minimum, and its search for lower states, in the DFT code (97 atoms): 78 s on one H100.", "r²SCAN+rVV10 points that settle a saddle, and its search for lower states, in the DFT code (97 atoms): 84 s on one H100.", "r²SCAN+rVV10 single point of a clean slab, with the search for lower states, in the DFT code (96 atoms): 3,203 s on 16 vCPUs (AMD EPYC).", "r²SCAN+rVV10 states of a free atom in the DFT code (1 atoms): 40 s on 8 vCPUs (AMD EPYC).", "r²SCAN+rVV10 single points for the adatom's vibrations in the DFT code, 2 runs (97 atoms): 33 to 42 s each on one H100.", "PBEsol relaxation of a bulk metal in the DFT code (1 atoms): 8 s on 8 vCPUs (AMD EPYC).", "PBEsol relaxation of a clean slab, 2 runs (96 atoms): 50 to 502 s each on 16 vCPUs (AMD EPYC).", "PBEsol single point of a clean slab, with the search for lower states, in the DFT code (96 atoms): 601 s on 16 vCPUs (AMD EPYC).", "PBEsol states of a free atom in the DFT code (1 atoms): 12 s on 8 vCPUs (AMD EPYC).", "PBEsol points that settle a minimum, and its search for lower states, in the DFT code (97 atoms): 36 s on one H100.", "PBEsol points that settle a saddle, and its search for lower states, in the DFT code (97 atoms): 38 s on one H100.", "RPBE relaxation of a bulk metal in the DFT code (1 atoms): 9 s on 8 vCPUs (AMD EPYC).", "RPBE relaxation of a clean slab, 2 runs (96 atoms): 108 to 612 s each on 16 vCPUs (AMD EPYC, Intel Xeon).", "RPBE single point of a clean slab, with the search for lower states, in the DFT code (96 atoms): 774 s on 16 vCPUs (Intel Xeon).", "RPBE states of a free atom in the DFT code (1 atoms): 14 s on 8 vCPUs (AMD EPYC).", "RPBE points that settle a minimum, and its search for lower states, in the DFT code (97 atoms): 41 s on one H100.", "RPBE points that settle a saddle, and its search for lower states, in the DFT code (97 atoms): 43 s on one H100."]}